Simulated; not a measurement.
{"formula": "Cu2MgSiS4", "space_group": "Pmn2_1", "property": "relaxed structure and ground state", "method": {"name": "PBEsol", "program": "VASP 6.6.1", "in_general": "The crystal is relaxed with density functional theory in VASP, a plane-wave PAW code, using PBEsol, a GGA functional, with spin. DFT starts from a learned potential's guess (PET-MAD or PET-OMat) where that lies near the starting structure, and from the starting structure too where the guess goes far. A few collinear magnetic orders are tried wherever a moment survives, and the relaxation keeps the starting symmetry unless such an order lowers it. All this is at 0 K, for perfectly ordered crystals, without zero-point energy, spin–orbit coupling, a Hubbard U or long-range dispersion forces. VASP gives the energies, forces and stresses, and our own optimiser moves the atoms and the cell, with the stress corrected for the finite cutoff."}, "structure": {"cell": {"a": 7.527, "b": 6.349, "c": 6.133}, "sites": [["Cu", "4b", 0.2482, 0.1778, 0], ["Mg", "2a", 0, 0.3441, 0.4898], ["Si", "2a", 0, 0.6787, 0.992], ["S", "2a", 0, 0.355, 0.8915], ["S", "2a", 0, 0.6995, 0.3417], ["S", "4b", 0.2289, 0.8405, 0.8674]], "relaxed_in": "PBEsol", "starting_structure": "a measured one from the Crystallography Open Database", "before_relaxation": {"space_group": "Pmn2_1", "cell": {"a": 7.563, "b": 6.448, "c": 6.179}, "sites": [["Cu", "4b", 0.2474, 0.1775, 0], ["Mg", "2a", 0, 0.3456, 0.4927], ["Si", "2a", 0, 0.6773, 0.9934], ["S", "2a", 0, 0.3632, 0.8857], ["S", "2a", 0, 0.6917, 0.3361], ["S", "4b", 0.2286, 0.8357, 0.8725]]}}, "values": {"volume_Å3_per_atom": 18.32, "density_g_per_cm3": 3.49, "formation_energy_eV_per_atom": -0.739, "band_gap_eV": 1.73, "least_direct_gap_eV": 1.73, "magnetic_order": "none"}, "measured": ["Measured at an unlisted temperature: a = 7.563 Å, b = 6.448 Å and c = 6.179 Å (Liu et al., Journal of Solid State Chemistry, 2013; COD 1562593). The relaxed volume is 2.7% smaller. In the measured cell, the relaxed fractional coordinates put every atom within 0.07 Å of its measured place."], "notes_on_the_results": {"notes": ["Relaxed Cu₂MgSiS₄: space group Pmn2_1, 16 atoms in the primitive cell, 18.32 Å³ per atom, 3.49 g/cm³", "Neighbours: Cu has 4 S at 2.26 to 2.30 Å [CuS₄ tetrahedron, angles 103 to 113°]. Mg has 4 S (1 at 2.43, 1 at 2.46 and 2 at 2.47 Å) [MgS₄ tetrahedron]. Si has 4 S at 2.15 Å [SiS₄ tetrahedron]. S1 has 1 Si at 2.15 Å, 2 Cu at 2.28 Å and 1 Mg at 2.46 Å. S2 has 1 Si at 2.15 Å, 2 Cu at 2.27 Å and 1 Mg at 2.43 Å. S3 has 1 Si at 2.15 Å, 2 Cu at 2.26 and 2.30 Å and 1 Mg at 2.47 Å. The shortest Cu–Mg distance is 3.58 Å, Cu–Si 3.68 Å, Mg–Si 3.72 Å and Cu–Cu 3.74 Å.", "Formation energy: −0.739 eV per atom, from fcc Cu (space group Fm-3m), hcp Mg (space group P6_3/mmc), Si (space group Fd-3m) and orthorhombic S₈ (space group Fddd).", "Magnetism: no moments survive from a start with parallel spins.", "Band gap (PBEsol): 1.73 eV, direct, at Γ."]}, "run_times": {"this_calculation": ["VASP, PBEsol single point, 2 runs (16 atoms): 62 s (72 k-points) and 68 s (3×3×3 k-mesh, spin-polarised, light settings) on 32 vCPUs (AMD EPYC).", "The learned potential PET-OMat, finite-difference Hessian to precondition DFT's relaxation (16 atoms): 12 s on 4 vCPUs (AMD EPYC).", "VASP, PBEsol relaxation (16 atoms, 3×3×3 k-mesh, 3 steps): 61 s on 32 vCPUs (AMD EPYC).", "VASP, PBEsol single point with band energies (16 atoms, 36 k-points, bands at 76 k-points): 1.8 min on 32 vCPUs (AMD EPYC).", "Together these used 2.7 vCPU-hours."]}}